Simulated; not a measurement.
{"formula": "Rb2YBiTe4", "space_group": "P2/m", "property": "effective masses", "method": {"name": "r²SCAN+rVV10 without spin–orbit coupling or phonons, as the bare bands' conductivity masses, averaged over each edge's carriers at 300 K", "program": "The DFT code and BoltzTraP2 26.3.1", "known_error": "Without spin–orbit coupling, masses in compounds of Tl, Pb, Bi, Po or At can be far off, and in our tests on two lead chalcogenides were about four times the measured ones or more."}, "notes": ["A carrier's mass is the harmonic mean over directions.", "The distance to the next band is the least at one k-point, among the states within 0.1 eV of the edge.", "Spin–orbit coupling on its heavy atoms can change the masses markedly.", "Coordinates of k are in the reciprocal axes of the conventional cell.", "The remaining notes are on the crystal's structure and ground state.", "Without spin–orbit coupling, the gap in r²SCAN+rVV10 of a compound of Pb, Bi or Po can be far wider than the real one, as it is in PbTe and Bi₂Te₃.", "With spin–orbit coupling a gap in r²SCAN+rVV10 is usually too narrow, so it needn't be nearer the real one than the gap without."], "caution": "Some of these results are doubtful; see the notes after them.", "values": {"electron_mass_mₑ": 0.29, "electron_masses_by_direction_mₑ": {"along b": 0.16, "at 5° from a": 0.33, "at 5° from the normal to the ab plane": 0.85}, "electron_density_of_states_mass_mₑ": 0.53, "effective_density_of_conduction_states_at_300_K_per_cm3": 9.8e+18, "conduction_bottom_at": "zone-boundary point k = (0, 0, 0.5)", "distance_to_the_next_conduction_band_eV": 0.41, "hole_mass_mₑ": 1.0, "hole_masses_by_direction_mₑ": {"along b": 0.44, "along a": 1.8, "normal to the ab plane": 6.2}, "hole_density_of_states_mass_mₑ": 2.2, "effective_density_of_valence_states_at_300_K_per_cm3": 8.1e+19, "valence_top_at": "Γ", "distance_to_the_next_valence_band_eV": 0.0}, "structure": {"cell": {"a": 7.885, "b": 4.522, "c": 8.824, "beta": 107.09}, "sites": [["Rb", "1a", 0, 0, 0], ["Rb", "1e", 0.5, 0.5, 0], ["Y", "1f", 0, 0.5, 0.5], ["Bi", "1g", 0.5, 0, 0.5], ["Te", "2m", 0.2301, 0, 0.7021], ["Te", "2n", 0.2607, 0.5, 0.2959]], "relaxed_in": "r²SCAN+rVV10", "starting_structure": "a calculated one from the Alexandria database"}, "ground_state": {"method": "r²SCAN+rVV10", "program": "dft", "energy_above_hull_meV_per_atom": 3, "magnetic_order": "none"}, "notes_on_the_results": {"notes": ["HSE06 puts the valence top at zone-boundary point k = (0, 0.5, 0.5), so the holes' masses may differ from these."]}, "run_times": {"this_property": ["r²SCAN+rVV10 single point with band energies (8 atoms, 32 k-points, bands at 52 k-points): 20 s on 4 vCPUs (Intel Xeon).", "r²SCAN+rVV10 single point with band energies, 5 runs (8 atoms, 32 k-points): from 8 s (bands at 253 k-points) to 26 s (bands at 320 k-points) on 16 vCPUs, summing to 79 s.", "BoltzTraP2, band interpolation and Boltzmann transport (8 atoms, 7 bands, 804 irreducible k-points): 21 s on 4 vCPUs (Intel Xeon).", "Together these used 24 vCPU-minutes."]}}